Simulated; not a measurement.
{"formula": "SbAsP2", "space_group": "R3m", "property": "relaxed structure and formation energy", "method": {"name": "r²SCAN+rVV10", "program": "dft", "known_error": "On layered crystals in our tests, it missed measured formation enthalpies by 0.08 eV per atom and volumes by 1.9% on average. Its competing phases and elements may have used any of our builds. Put on one zero, their energies agreed within 0.13 meV per atom in nine of ten, but about one magnetic run in fifty ended in another state."}, "notes": ["The values with spin–orbit coupling rest on a further run, with no atom moved. All the others leave it out.", "The hull is built from a list of measured and predicted phases of these elements, in the same method. Most of those were relaxed by a learned potential and then loosely by DFT, which in a few left the potential's cell as it was.", "The states at the Fermi level are averaged over about 0.1 eV.", "A label such as P1 counts that element's sites, in the structure's order.", "Our list of phases has no other structure of this formula, so none was compared."], "structure": {"cell": {"a": 3.673, "c": 23.057}, "sites": [["Sb", "3a", 0, 0, 0], ["As", "3a", 0, 0, 0.1952], ["P", "3a", 0, 0, 0.4761], ["P", "3a", 0, 0, 0.7291]], "relaxed_in": "r²SCAN+rVV10", "before_relaxation": {"source": "a calculated one from the Alexandria database", "space_group": "R3m", "cell": {"a": 3.785, "c": 21.319}, "sites": [["Sb", "3a", 0, 0, 0], ["As", "3a", 0, 0, 0.2087], ["P", "3a", 0, 0, 0.4869], ["P", "3a", 0, 0, 0.7328]]}}, "values": {"formation_energy_eV_per_atom": 0.112, "energy_above_hull_meV_per_atom": 117, "cohesive_energy_eV_per_atom": 3.13, "band_gap_eV": 0.0, "states_at_fermi_level_per_eV_per_atom": 0.14, "unenhanced_sommerfeld_coefficient_mJ_per_K2_per_mol_of_atoms": 0.33, "density_g_per_cm3": 4.78, "volume_Å3_per_atom": 22.45, "magnetic_order": "none", "formation_energy_with_spin_orbit_eV_per_atom": 0.114, "band_gap_with_spin_orbit_eV": 0.0, "states_at_fermi_level_with_spin_orbit_per_eV_per_atom": 0.14, "dimensions_of_bonding": 2, "is_polar": true, "nearest_neighbours_Å": {"As–P": 2.44, "Sb–P": 2.56}, "neighbours": {"Sb": "3 P at 2.56 Å [SbP₃ trigonal pyramid]", "As": "3 P at 2.44 Å", "P1": "3 As at 2.44 Å and 3 P at 2.82 Å", "P2": "3 Sb at 2.56 Å and 3 P at 2.82 Å"}, "shortest_distances_of_other_pairs_Å": {"Sb–Sb": 3.67}, "lowest_mixture_of_other_formulas": [{"formula": "SbAs", "space_group": "R3m", "share_of_atoms": 0.5, "formation_energy_eV_per_atom": -0.011, "structure_is_from": "the Materials Project"}, {"formula": "P", "share_of_atoms": 0.5}], "energy_above_that_mixture_meV_per_atom": 117}, "notes_on_the_results": {"notes": ["DFT reaches this structure both by itself and after a learned potential has taken the relaxation's first steps. No distortion of lower symmetry was looked for, except any that an order of spins or orbitals brings, so the crystal may be unstable against one.", "Through its 3 P, Sb shares corners with 6 Sb (Sb–P–Sb 92°). Through its 3 P, As shares corners with 6 As (As–P–As 98°).", "The strongest bonds, judged by their lengths, form layers, and the shortest contact between those is P–P at 2.82 Å.", "The formation energy is relative to rhombohedral Sb, grey As and black P (measured enthalpies usually start from red P or else from white P, which lies higher).", "No moments survive from a start with parallel spins.", "It has no gap, as the valence and conduction bands overlap, by at least 0.62 eV.", "With spin–orbit coupling it has no gap, as the valence and conduction bands overlap by at least 0.64 eV. Without it there is none, as they overlap by at least 0.62 eV. The two overlaps come from different k-points, so a change in them needn't all be the coupling's."]}, "run_times": {"relaxation_and_ground_state": ["The learned potential PET-MAD, first guess at the structure, which DFT may not use (4 atoms): 12 s on 4 vCPUs (AMD EPYC).", "r²SCAN+rVV10 single point, 4 runs (4 atoms): from 6 s (100 k-points, spin-polarised) to 16 s (432 k-points, spin-polarised, light settings) on 4 vCPUs (Intel Xeon), summing to 38 s.", "r²SCAN+rVV10 relaxation, 5 runs (4 atoms): from 8 s (196 k-points, 5 steps) to 34 s (500 k-points, 9 steps) on 4 vCPUs (Intel Xeon), summing to 88 s.", "r²SCAN+rVV10 relaxation (4 atoms, 2,700 k-points, 7 steps): 16 s on 16 vCPUs (Intel Xeon).", "r²SCAN+rVV10 single point with band energies, 3 runs (4 atoms, 578 k-points): from 11 s (bands at 38 k-points) to 22 s (bands at 267 k-points) on 4 vCPUs (Intel Xeon), summing to 53 s.", "r²SCAN+rVV10 single point with band energies (4 atoms, 578 k-points, bands at 969 k-points): 11 s on 16 vCPUs (Intel Xeon).", "r²SCAN+rVV10 single point with density of states (4 atoms, 2,000 k-points): 14 s on 16 vCPUs (Intel Xeon).", "r²SCAN+rVV10+SOC single point with density of states (4 atoms, 2,000 k-points): 29 s on 16 vCPUs (Intel Xeon).", "r²SCAN+rVV10+SOC single point with band energies (4 atoms, 2,000 k-points, bands at 12 k-points): 33 s on 16 vCPUs (Intel Xeon).", "Together these used 40 vCPU-minutes."]}}